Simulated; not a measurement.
{"formula": "Rb3Tl3BaI8", "space_group": "R-3m", "property": "Bader charges", "method": {"name": "r²SCAN+rVV10, with Bader's analysis of the density", "program": "our DFT code", "known_error": "In our tests on over 100 crystals, our DFT code's and VASP's mean charges of an element differed by 0.01 e in the median, and by about 0.3 e at most, in perchlorates, where our DFT code's match a calculation with all the electrons."}, "notes": ["A Bader charge is not an oxidation state: in a salt it's usually smaller, and in an alloy it also counts how the atoms share the space.", "Our own script averages the atoms' charges, and gives any maximum of the density on a bond between two like atoms of a non-metal or metalloid to those atoms.", "The values leave out spin–orbit coupling.", "The remaining notes are on the crystal's structure and ground state.", "Without spin–orbit coupling, the gap in r²SCAN+rVV10 of a halide of Tl or Pb is typically about 10% too narrow.", "With spin–orbit coupling a gap in r²SCAN+rVV10 is usually too narrow, so it needn't be nearer the real one than the gap without."], "values": {"mean_charges_e": {"Rb": 0.82, "Tl": 0.6, "Ba": 1.49, "I": -0.72}, "mean_basin_volumes_Å3": {"Rb": 30.5, "Tl": 34.5, "Ba": 29.4, "I": 57.8}}, "structure": {"cell": {"a": 9.943, "c": 25.401}, "sites": [["Rb", "9d", 0.5, 0, 0.5], ["Tl", "9e", 0.5, 0, 0], ["Ba", "3a", 0, 0, 0], ["I", "6c", 0, 0, 0.2537], ["I", "18h", 0.1637, 0.8363, 0.0777]], "relaxed_in": "r²SCAN+rVV10", "starting_structure": "a calculated one from the Alexandria database"}, "ground_state": {"method": "r²SCAN+rVV10", "program": "our DFT code", "energy_above_hull_meV_per_atom": 42, "magnetic_order": "none"}, "notes_on_the_results": {"notes": ["The basins leave out 5% of the cell, where the density is under 0.001 electrons per bohr³."]}, "run_times": {"this_property": ["Our DFT code, r²SCAN+rVV10 single point with Bader charges (15 atoms, 4×4×4 k-mesh): 83 s on 4 vCPUs (Intel Xeon)."]}}